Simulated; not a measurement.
{"formula": "Ti2Ru5SiB2", "space_group": "P4/mbm", "property": "plasma frequency and Fermi velocity", "method": {"name": "r²SCAN", "program": "The DFT code and BoltzTraP2 26.3.1", "known_error": "In our tests on 28 metals, its plasma frequencies missed the measured ones by 13% in the median and were mostly too high, most of all in the magnets Fe and FeSn, at 1.7 and 2.6 times the measured."}, "notes": ["BoltzTraP2 interpolated the bands from 576 irreducible k-points. The sums over the Fermi surface are at 300 K, without spin–orbit coupling. The plasma frequency is Drude's, unscreened. All electrons are taken to have one mean free path λ, which isn't calculated. Correlations that make electrons heavier are left out."], "structure": {"cell": {"a": 9.093, "c": 2.949}, "sites": [["Ti", "4g", 0.1747, 0.6747, 0], ["Ru", "2c", 0, 0.5, 0.5], ["Ru", "8j", 0.0715, 0.2093, 0.5], ["Si", "2a", 0, 0, 0], ["B", "4g", 0.3745, 0.8745, 0]], "relaxed_in": "r²SCAN", "starting_structure": "a calculated one from the Alexandria database"}, "values": {"plasma_frequency_eV": 3.39, "rms_fermi_velocity_1e5_m_per_s": 3.49, "resistivity_times_mean_free_path_1e-16_ohm_m2": 16.6, "lowest_plasma_frequency_eV": 2.11, "highest_plasma_frequency_eV": 5.05, "resistivity_times_mean_free_path_along_best_axis_1e-16_ohm_m2": 8.42, "resistivity_times_mean_free_path_along_worst_axis_1e-16_ohm_m2": 32.6}, "ground_state": {"method": "r²SCAN", "program": "dft", "energy_above_hull_meV_per_atom": 0, "magnetic_order": "none"}, "notes_on_the_results": {"notes": ["The plasma frequency is 2.11 eV in the ab plane and 5.05 along c, with a root mean square of 3.39. On their own k-mesh, these sums have 0.44 states per eV and atom at the Fermi level.", "The resistivity times λ is 32.6 × 10⁻¹⁶ Ω m² in the ab plane and 8.42 along c, with a harmonic mean of 16.6."]}, "run_times": {"this_property": ["r²SCAN single point with band energies, 7 runs (20 atoms, 162 k-points): from 12 s (bands at 45 k-points) to 51 s (bands at 576 k-points) on 16 vCPUs (AMD EPYC), summing to 3.7 min.", "BoltzTraP2, band interpolation and Boltzmann transport, 4 runs (20 atoms, 10 bands): from 3 s (45 irreducible k-points) to 7 s (576 irreducible k-points) on 4 vCPUs (AMD EPYC), summing to 19 s.", "Together these used 61 vCPU-minutes."]}}